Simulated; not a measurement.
{"material": "amorphous SiO₂/largely crystalline HfO₂ with an oxide layer of 75% Sr and 25% Nb", "family": "dipole layers between amorphous silica and largely crystalline hafnia", "design": {"dopant": "Nb", "codopant": "Sr", "share": 75}, "added_cations_1e14_per_cm2": {"Nb": 1.81, "Sr": 5.44}, "method": "Learned potentials made this structure. NEP89 quenched the two films, and PET-MAD relaxed them, and then, with every mass set to 25 u, melted the middle of the stack at 5000 K, held it at 3200 K for 4.5 ps, cooled it to 1400 K in 9 ps and then to 100 K, and relaxed it. r²SCAN at 500 eV (PAW, Γ point, dipole correction) then relaxed it for up to 12 steps, towards 0.12 eV/Å. Atoms tagged 0 stayed where the potentials put them, and those tagged 2 moved as one body. The undoped stacks' and crystalline oxides' values were calculated beforehand in the DFT code, with the same PAW files. A threshold shift is the vacuum step of a blank, which is the same stack with a layer of HfO₂, less this stack's.", "check_against_measurements": "This method missed its check: for six elements, differences between mean shifts were 0.32 V off, where 0.25 was allowed and predicting no change gives 0.44. That supports a large change's direction, and not its size. The other quantities are unchecked. No measured shift was compared for Nb. Measured with Sr alone, in other stacks: the most negative of five caps of unknown dose (Kirsch et al., Applied Physics Letters, 2008), whose shifts were 0.25 to 0.6 V in size (Sivasubramani et al., VLSI Symposium 2007).", "limits": "There is no silicon channel, gate metal or fixed charge, and the layer was put at the interface by hand. The potentials have no explicit long-range electrostatics. PET-MAD's energies favour large dipoles more than r²SCAN's do, so it probably exaggerates differences between layers. The slab's free faces can set its gap. The melt's height is fixed by an assumed volume for each oxide, which the added thickness mostly repeats.", "note": "This is one small glass. Its step scatters from glass to glass by 0.6 to 1.2 V, depending on the layer, so only the mean of many is a prediction. A state's shares are as the DFT code divides it among the atoms, and another division would give other shares.", "zero_of_the_shifts": "The blank only adds HfO₂ to HfO₂, which should shift nothing, yet its vacuum step lies 0.26 ± 0.05 V from that of the stack with no layer, for an unknown cause. So the zero of these shifts is unsure by about that much, and those from the blank were mostly more negative than the measured ones.", "threshold_shift_of_all_cells_V": {"mean": -0.974, "standard_error": 0.083, "cells": 128, "mean_from_the_stack_with_no_layer": -0.709}, "r2SCAN": {"vacuum_step_hafnia_less_silica_eV": -0.025, "slab_gap_eV": 3.161, "highest_filled_state_shares": {"O": 0.96, "Si": 0.0, "Hf": 0.04, "Sr": 0.0, "Nb": 0.0}, "lowest_empty_state_shares": {"O": 0.36, "Si": 0.0, "Hf": 0.07, "Sr": 0.06, "Nb": 0.51}, "threshold_shift_V": -1.39, "largest_force_left_eV_per_angstrom": 0.122, "dopants": {"Nb": {"effective_coordination_number": 4.55, "oxygen_bond_angstrom": 1.924, "share_of_its_oxygens_on_Si": 0.0, "share_of_its_oxygens_on_Hf": 0.91}, "Sr": {"effective_coordination_number": 5.04, "oxygen_bond_angstrom": 2.536, "share_of_its_oxygens_on_Si": 0.39, "share_of_its_oxygens_on_Hf": 0.61}}, "Si_O_Si_bridges": 44, "oxygens_on_one_Si": 8, "O_O_bonds": 0}, "structure_from_the_learned_potentials": {"cell_angstrom": [10.5, 10.5, 29.0], "elements": "O O O O O Si Si O Si Si Si O Si Si O O O Si O Si Si O O Si Si Si O O O O O Si O O O O O O O O Si O O O Si O O O O O O O O Si O O O Si Si O Si Si Si O Si O Si O O O O O Hf O O O Hf O Hf O O O O O O O Hf O O O Hf Hf O O O O Hf O O O O O O Hf Hf O Hf O Hf O O Hf O O Hf Hf O O Hf O Hf O Hf O Hf O Hf O O Hf O Hf O O Hf O O O O O O O Hf Hf O O Sr O O Sr Sr Sr O Sr O Nb O O O O Nb O Sr", "tags": "1010110000001111001011010011000100110011101000010101110010110100101101102112222212121122122122212121111111122221112221122112111222121212212112111111111111111111111", "positions_angstrom": [[9.403, 7.274, 10.328], [6.463, 9.793, 5.153], [5.134, 7.329, 14.217], [7.145, 3.904, 5.534], [4.051, 6.376, 12.005], [9.349, 0.713, 8.871], [5.062, 9.721, 5.991], [4.737, 3.018, 6.077], [2.286, 0.317, 6.071], [1.471, 7.931, 7.34], [6.609, 5.971, 8.426], [3.157, 4.156, 7.807], [2.506, 2.618, 11.451], [8.468, 5.974, 10.761], [1.122, 8.077, 8.936], [2.917, 4.062, 12.122], [5.326, 6.929, 8.052], [5.747, 4.28, 6.269], [0.31, 8.168, 13.988], [3.699, 2.698, 7.267], [0.011, 8.456, 10.06], [6.019, 2.916, 10.75], [3.79, 0.089, 5.435], [2.658, 5.595, 11.626], [8.681, 3.822, 6.102], [6.807, 9.943, 8.42], [9.835, 9.902, 9.664], [5.098, 8.75, 11.889], [4.597, 8.189, 5.881], [6.177, 4.528, 7.82], [0.676, 4.201, 8.446], [4.975, 1.874, 10.098], [8.748, 3.639, 7.722], [8.982, 10.395, 5.214], [8.058, 5.783, 12.274], [6.98, 5.958, 9.99], [1.889, 9.407, 6.782], [8.011, 6.479, 7.706], [9.747, 2.132, 9.628], [7.718, 0.759, 8.885], [2.146, 4.274, 9.046], [4.516, 2.015, 8.486], [2.111, 2.929, 9.927], [9.978, 0.842, 7.43], [9.97, 1.032, 5.814], [5.452, 10.163, 7.53], [8.366, 7.775, 5.391], [3.815, 1.72, 11.289], [2.732, 6.909, 7.088], [0.791, 8.774, 11.445], [0.962, 0.732, 5.207], [9.558, 0.898, 13.218], [5.483, 0.33, 10.151], [1.286, 7.961, 12.761], [9.45, 2.54, 5.455], [2.49, 1.681, 6.944], [1.373, 0.87, 14.577], [7.912, 9.303, 5.732], [6.166, 9.63, 11.038], [6.751, 8.886, 9.685], [9.066, 6.73, 6.446], [4.316, 7.764, 12.909], [4.341, 6.862, 6.742], [4.889, 5.607, 5.837], [0.424, 1.662, 13.535], [9.337, 5.275, 5.764], [9.744, 3.675, 8.981], [1.42, 6.386, 12.263], [0.046, 7.358, 6.776], [2.489, 5.528, 10.004], [9.217, 4.589, 10.202], [7.828, 9.237, 7.366], [9.56, 9.448, 22.307], [7.74, 7.845, 17.617], [0.367, 2.351, 16.792], [0.172, 0.698, 22.027], [6.891, 7.697, 23.398], [5.74, 2.448, 23.837], [4.3, 2.446, 22.317], [2.932, 9.439, 23.78], [5.251, 3.7, 15.045], [0.488, 5.948, 23.843], [9.889, 5.974, 20.207], [5.74, 5.951, 23.837], [7.624, 10.443, 18.871], [7.101, 2.422, 19.76], [6.892, 4.198, 23.403], [2.93, 5.942, 23.791], [2.288, 0.668, 18.469], [0.173, 4.196, 22.03], [9.557, 2.448, 22.31], [0.777, 7.504, 19.946], [2.894, 0.696, 21.832], [5.42, 4.196, 22.021], [2.931, 2.438, 23.796], [0.027, 3.178, 14.018], [9.558, 5.948, 22.306], [10.163, 10.162, 17.025], [0.488, 2.445, 23.847], [2.976, 9.81, 16.366], [4.759, 7.998, 17.706], [1.894, 5.823, 19.784], [10.319, 7.47, 18.09], [3.666, 9.613, 18.361], [10.033, 3.803, 15.792], [7.348, 6.03, 15.952], [6.448, 4.356, 16.572], [5.421, 7.694, 22.012], [4.303, 5.944, 22.317], [2.898, 7.684, 21.831], [8.179, 2.452, 23.775], [3.596, 6.353, 18.561], [6.533, 9.395, 15.444], [4.643, 9.68, 20.146], [1.64, 7.693, 23.416], [1.638, 4.193, 23.423], [8.148, 4.198, 21.818], [10.01, 9.189, 20.087], [3.499, 2.306, 18.511], [8.148, 0.702, 21.818], [6.888, 0.698, 23.4], [4.723, 5.7, 20.041], [9.046, 9.188, 18.347], [8.179, 9.448, 23.768], [1.367, 0.648, 16.554], [8.145, 3.294, 16.193], [6.085, 0.684, 19.879], [2.895, 4.186, 21.839], [0.489, 9.446, 23.844], [4.305, 9.444, 22.309], [4.987, 0.753, 18.063], [1.64, 0.694, 23.418], [9.995, 5.784, 15.957], [0.176, 7.698, 22.022], [6.066, 4.085, 19.843], [5.74, 9.448, 23.83], [8.18, 5.952, 23.77], [4.819, 5.772, 16.633], [8.15, 7.696, 21.815], [2.398, 8.065, 18.771], [4.631, 2.414, 20.214], [5.418, 0.698, 22.015], [8.852, 6.106, 17.588], [6.048, 7.649, 16.156], [10.036, 2.696, 20.229], [1.308, 1.875, 12.171], [8.924, 2.003, 18.302], [3.12, 2.491, 16.434], [2.569, 5.102, 14.608], [8.591, 9.309, 13.868], [5.888, 4.794, 12.527], [8.151, 1.921, 11.557], [10.026, 4.407, 18.139], [1.397, 7.31, 15.966], [7.297, 4.972, 18.454], [3.5, 4.376, 15.899], [7.274, 10.205, 12.025], [2.008, 3.349, 19.186], [5.086, 3.648, 18.023], [2.83, 8.365, 13.219], [0.492, 4.236, 19.762], [2.467, 5.314, 17.247], [4.813, 0.636, 15.434]]}, "structure_after_r2SCAN": {"cell_angstrom": [10.5, 10.5, 29.0], "elements": "O O O O O Si Si O Si Si Si O Si Si O O O Si O Si Si O O Si Si Si O O O O O Si O O O O O O O O Si O O O Si O O O O O O O O Si O O O Si Si O Si Si Si O Si O Si O O O O O Hf O O O Hf O Hf O O O O O O O Hf O O O Hf Hf O O O O Hf O O O O O O Hf Hf O Hf O Hf O O Hf O O Hf Hf O O Hf O Hf O Hf O Hf O Hf O O Hf O Hf O O Hf O O O O O O O Hf Hf O O Sr O O Sr Sr Sr O Sr O Nb O O O O Nb O Sr", "tags": "1010110000001111001011010011000100110011101000010101110010110100101101102112222212121122122122212121111111122221112221122112111222121212212112111111111111111111111", "positions_angstrom": [[9.41, 7.403, 10.179], [6.463, 9.793, 5.153], [5.34, 7.216, 13.936], [7.145, 3.904, 5.534], [3.985, 6.079, 12.05], [9.371, 0.768, 8.886], [5.062, 9.721, 5.991], [4.737, 3.018, 6.077], [2.286, 0.317, 6.071], [1.471, 7.931, 7.34], [6.609, 5.971, 8.426], [3.157, 4.156, 7.807], [2.384, 2.388, 11.327], [8.517, 6.122, 10.686], [1.175, 8.123, 8.923], [2.559, 3.814, 12.104], [5.326, 6.929, 8.052], [5.747, 4.28, 6.269], [0.296, 8.016, 13.932], [3.699, 2.698, 7.267], [0.078, 8.531, 10.037], [6.036, 2.833, 10.761], [3.79, 0.089, 5.435], [2.557, 5.37, 11.666], [8.681, 3.822, 6.102], [6.807, 9.943, 8.42], [9.923, 9.996, 9.699], [4.852, 8.51, 11.574], [4.597, 8.189, 5.881], [6.177, 4.528, 7.82], [0.676, 4.201, 8.446], [4.969, 1.835, 10.087], [8.748, 3.639, 7.722], [8.982, 10.395, 5.214], [8.172, 6.196, 12.234], [6.998, 5.964, 9.99], [1.889, 9.407, 6.782], [8.011, 6.479, 7.706], [9.692, 2.195, 9.654], [7.736, 0.735, 8.912], [2.142, 4.184, 9.04], [4.516, 2.015, 8.486], [2.103, 2.763, 9.787], [9.978, 0.842, 7.43], [9.97, 1.032, 5.814], [5.452, 10.163, 7.53], [8.366, 7.775, 5.391], [3.798, 1.647, 11.246], [2.732, 6.909, 7.088], [0.868, 8.705, 11.429], [0.962, 0.732, 5.207], [9.542, 0.312, 12.937], [5.451, 0.27, 10.063], [1.281, 7.819, 12.722], [9.45, 2.54, 5.455], [2.49, 1.681, 6.944], [1.33, 0.696, 14.348], [7.912, 9.303, 5.732], [5.984, 9.493, 10.951], [6.737, 8.838, 9.639], [9.066, 6.73, 6.446], [4.297, 7.561, 12.776], [4.341, 6.862, 6.742], [4.889, 5.607, 5.837], [0.304, 1.236, 13.235], [9.337, 5.275, 5.764], [9.726, 3.726, 9.0], [1.335, 6.254, 12.204], [0.046, 7.358, 6.776], [2.5, 5.385, 10.036], [9.246, 4.716, 10.184], [7.828, 9.237, 7.366], [9.715, 9.429, 22.078], [7.905, 7.765, 17.36], [0.518, 2.418, 16.385], [0.328, 0.68, 21.799], [7.046, 7.679, 23.169], [5.895, 2.429, 23.608], [4.456, 2.428, 22.089], [3.087, 9.421, 23.551], [5.365, 3.653, 14.828], [0.643, 5.93, 23.614], [10.064, 5.954, 19.996], [5.896, 5.933, 23.608], [7.79, 10.394, 18.635], [7.272, 2.401, 19.457], [7.047, 4.18, 23.174], [3.086, 5.924, 23.562], [2.446, 0.644, 18.275], [0.328, 4.178, 21.802], [9.712, 2.43, 22.081], [0.927, 7.481, 19.728], [3.05, 0.678, 21.603], [5.576, 4.178, 21.793], [3.087, 2.42, 23.567], [-0.323, 2.754, 13.546], [9.714, 5.93, 22.077], [10.371, 10.255, 16.954], [0.643, 2.427, 23.618], [3.166, 9.853, 16.14], [4.897, 7.957, 17.529], [2.064, 5.816, 19.572], [10.465, 7.407, 17.835], [3.813, 9.598, 18.153], [10.068, 3.666, 15.299], [7.494, 5.946, 15.666], [6.57, 4.314, 16.369], [5.577, 7.676, 21.783], [4.458, 5.926, 22.088], [3.053, 7.666, 21.603], [8.334, 2.433, 23.546], [3.742, 6.329, 18.381], [6.65, 9.274, 15.259], [4.814, 9.661, 19.916], [1.795, 7.675, 23.188], [1.794, 4.174, 23.194], [8.303, 4.179, 21.589], [10.144, 9.143, 19.852], [3.656, 2.27, 18.336], [8.303, 0.684, 21.589], [7.044, 0.68, 23.172], [4.903, 5.681, 19.821], [9.21, 9.145, 18.111], [8.334, 9.43, 23.539], [1.559, 0.683, 16.322], [8.241, 3.218, 15.925], [6.275, 0.659, 19.661], [3.051, 4.167, 21.61], [0.644, 9.427, 23.616], [4.46, 9.426, 22.08], [5.164, 0.731, 17.854], [1.796, 0.676, 23.19], [10.148, 5.617, 15.668], [0.331, 7.68, 21.794], [6.236, 4.062, 19.629], [5.896, 9.429, 23.602], [8.335, 5.933, 23.541], [4.964, 5.736, 16.386], [8.305, 7.677, 21.587], [2.53, 8.055, 18.531], [4.816, 2.4, 20.0], [5.574, 0.68, 21.787], [9.041, 6.005, 17.31], [6.22, 7.57, 16.043], [10.22, 2.644, 20.006], [1.215, 1.48, 11.885], [9.14, 1.968, 18.039], [3.244, 2.411, 16.247], [2.594, 4.955, 14.45], [8.465, 8.676, 13.496], [6.1, 4.907, 12.578], [8.045, 1.606, 11.611], [10.163, 4.368, 17.976], [1.54, 7.247, 15.821], [7.44, 4.948, 18.2], [3.606, 4.3, 15.719], [6.955, 10.02, 12.088], [2.163, 3.338, 18.939], [5.2, 3.635, 17.803], [2.834, 8.12, 13.233], [0.645, 4.208, 19.569], [2.641, 5.285, 17.052], [5.092, 0.607, 15.29]]}, "run_times": ["melt and quench of 2 cells with the learned potential PET-MAD, 64 runs (163 atoms): 3,030 to 8,620 s each on 4 vCPUs (AMD EPYC, Intel Xeon).", "r²SCAN relaxation, 128 runs (163 atoms): 146 to 1,236 s each on 16 vCPUs (AMD EPYC, Intel Xeon).", "HSE06 single point, 4 runs (163 atoms): 432 to 804 s each on 16 vCPUs (AMD EPYC)."]}